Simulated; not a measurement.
{"formula": "Rb6MgF8", "space_group": "Fm-3m", "property": "orbital make-up of the electronic states", "method": {"name": "r²SCAN, with Löwdin's projections of the states", "program": "our DFT code", "known_error": "In our tests on 61 crystals, our DFT code and VASP agreed within 0.05 eV on a centre and 1 point on a share nine times in ten, but another choice of orbitals often changes a share by 10 to 60% of itself, and typically moves a centre by 0.1 eV, or by 0.3 for an early metal's d and 0.7 for a metal's p."}, "notes": ["Our DFT code projects the states on free atoms' orbitals, made orthogonal by Löwdin's method, and our own script averages over energy, so counts and shares are approximate.", "A shell's centre is the mean energy of the middle 80% of its filled states, over all its element's atoms, and its marks are the means around their 10% and 90% points. Its count includes its share of the bonds, so a formally empty shell has one too.", "What a shell has below the lowest energy that is counted, as in the 2s bands of N, O and F, is left out, so its count can be short.", "Energies are from the valence-band top, and states are counted down to −12 eV, or −17 for Rb 4p. A shell may have gaps between its marks, so its centre is a mean and needn't be a level. Weight in a distant band can pull a mark far out, and the centre too.", "The shares of the highest filled and the lowest empty state are means over any states that are degenerate with them. Those within 0.3 eV can differ, since a flatter band nearby can outweigh that state.", "These states are calculated without spin–orbit coupling, which would split Rb 4p.", "The remaining notes are on the crystal's structure and ground state.", "The gap of a halide in r²SCAN is typically 25 to 35% too narrow, by our tests."], "caution": "Some of these results are doubtful; see the notes after them.", "values": {"filled_shells": {"Rb 4p": {"electrons_per_atom": 6.0, "centre_eV": -7.48, "lower_mark_eV": -7.8, "upper_mark_eV": -7.2}, "F 2p": {"electrons_per_atom": 5.9, "centre_eV": -0.61, "lower_mark_eV": -1.4, "upper_mark_eV": -0.1}}, "shares_within_0.3_eV_of_the_valence_band_top_percent": {"F 2p": 97, "the rest": 3}, "shares_within_0.3_eV_of_the_conduction_band_bottom_percent": {"F 2p": 2, "the rest": 98}, "shares_of_the_highest_filled_state_percent": {"F 2p": 98, "the rest": 2}, "shares_of_the_lowest_empty_state_percent": {"F 2p": 1, "the rest": 99}}, "structure": {"cell": {"a": 10.932}, "sites": [["Rb", "24d", 0, 0.25, 0.25], ["Mg", "4a", 0, 0, 0], ["F", "8c", 0.25, 0.25, 0.25], ["F", "24e", 0.1877, 0, 0]], "relaxed_in": "r²SCAN", "starting_structure": "a calculated one, made by putting other elements into a structure from the Materials Project or the Crystallography Open Database and relaxing it with the learned potential PET-OMat"}, "ground_state": {"method": "r²SCAN", "program": "our DFT code", "energy_above_hull_meV_per_atom": 47, "magnetic_order": "none"}, "notes_on_the_results": {"notes": ["The highest energy at which Rb 4p holds most of the states is −7.08 eV, and the next band begins 5.05 eV above that.", "The rest of the states lies in shells that aren't named, such as most elements' outer s, or in no orbital, as between the atoms. At the conduction-band bottom it is so large that the named shells are a poor description. Most metals' empty p shells aren't projected on, so their neighbours' counts and shares take in part of that weight."]}, "run_times": {"this_property": ["Our DFT code, r²SCAN single point with density of states (15 atoms, 4×4×4 k-mesh, 9×9×9 k-mesh for the density of states): 7 s on 16 vCPUs (Intel Xeon)."]}}